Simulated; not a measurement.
{"formula": "MoS2Cl3", "space_group": "P2_1/c", "property": "Bader charges", "method": {"name": "r²SCAN+U+rVV10 (U = 2.7 eV on Mo), with Bader's analysis of the density", "program": "our DFT code", "known_error": "In our tests on over 100 crystals, our DFT code's and VASP's mean charges of an element differed by 0.01 e in the median, and by about 0.3 e at most, in perchlorates, where our DFT code's match a calculation with all the electrons."}, "notes": ["A Bader charge is not an oxidation state: in a salt it's usually smaller, and in an alloy it also counts how the atoms share the space.", "Our own script averages the atoms' charges, and gives any maximum of the density on a bond between two like atoms of a non-metal or metalloid to those atoms.", "The remaining notes are on the crystal's structure and ground state.", "r²SCAN+U+rVV10 can choose the wrong magnetic order, or give one to a crystal that really has none."], "caution": "The crystal's structure or ground state is in some doubt; see the notes after the results.", "values": {"mean_charges_e": {"Mo": 1.77, "S": -0.1, "Cl": -0.52}, "mean_basin_volumes_Å3": {"Mo": 11.6, "S": 21.3, "Cl": 27.6}}, "structure": {"cell": {"a": 6.352, "b": 7.172, "c": 13.463, "beta": 116.46}, "sites": [["Mo", "4e", 0.2192, 0.1116, 0.0083], ["S", "4e", 0.1603, 0.5568, 0.6566], ["S", "4e", 0.1819, 0.7261, 0.5452], ["Cl", "4e", 0.2614, 0.1367, 0.4054], ["Cl", "4e", 0.2994, 0.1521, 0.6498], ["Cl", "4e", 0.3476, 0.5707, 0.3789]], "relaxed_in": "r²SCAN+U+rVV10 (U = 2.7 eV on Mo)", "starting_structure": "a calculated one from the Materials Project"}, "ground_state": {"method": "r²SCAN+U+rVV10", "program": "our DFT code", "energy_above_hull_meV_per_atom": 196, "magnetic_order": "antiferromagnetic"}, "notes_on_the_results": {"notes": ["The remaining notes are on the crystal's structure and ground state.", "A U works against bonds between atoms of Mo or W, and favours moments in their place. In this crystal, atoms of Mo or W have moments, and their polyhedra share edges or faces. Not all such neighbours really bond. But if these do, their moments, their couplings and the gap may be false, and a form with shorter bonds may be more stable.", "The gap in r²SCAN+U+rVV10 may be too narrow, but a U on Mo or W can also open a gap in a crystal that is really a metal."]}, "run_times": {"this_property": ["Our DFT code, r²SCAN+U+rVV10 single point with Bader charges (24 atoms, 72 k-points, spin-polarised): 93 s on 16 vCPUs (Intel Xeon)."]}}